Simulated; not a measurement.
{"formula": "Y2Se3", "space_group": "Fddd", "property": "dielectric response", "method": {"name": "r²SCAN perturbation theory for the field, and r²SCAN+rVV10 finite displacements for the vibrations, at 0 K", "program": "dft", "known_error": "In our tests against measurements, in r²SCAN, electronic permittivities of main-group and closed-shell compounds were typically 4% too high (65 crystals), and static ones under 20 were 4% off (85, mostly measured at room temperature)."}, "notes": ["The indices and the reflectance, at normal incidence, hold well below the gap and above the vibrations, and the polarisability is by Clausius and Mossotti's relation. A single permittivity is a mean over directions, and the single index and the reflectance follow from the mean electronic permittivity. The principal indices are listed lowest first, and the birefringence is their spread.", "Tensors have x along a and y in the plane of a and b, and a Born tensor is that of the atom at its site's listed position, with a row for each direction of the field. An element's sites are numbered in the structure's order.", "The listed frequencies are harmonic, at Γ and transverse, with each degenerate set given once. Stability away from Γ wasn't calculated.", "The remaining notes are on the crystal's structure and ground state.", "The gap in r²SCAN+rVV10 is typically 20 to 30% too narrow, by our tests."], "structure": {"origin_choice": 2, "cell": {"a": 8.176, "b": 11.46, "c": 24.404}, "sites": [["Y", "16g", 0.125, 0.125, 0.0409], ["Y", "16g", 0.125, 0.125, 0.3779], ["Se", "16e", 0.368, 0.125, 0.125], ["Se", "32h", 0.1178, 0.3729, 0.2063]], "relaxed_in": "r²SCAN+rVV10", "starting_structure": "a calculated one from the Materials Project"}, "values": {"static_permittivity": 14.7, "electronic_permittivity": 6.32, "ionic_permittivity": 8.42, "refractive_index": 2.51, "principal_refractive_indices": [2.492, 2.513, 2.536], "birefringence": 0.044, "reflectance_below_the_gap": 0.186, "electronic_polarisability_Å3_per_formula_unit": 21.8, "static_permittivity_tensor": [[14.2, 0, 0], [0, 15.0, 0], [0, 0, 15.0]], "electronic_permittivity_tensor": [[6.21, 0, 0], [0, 6.31, 0], [0, 0, 6.43]], "born_charges_e": [{"site": "Y1", "mean": 3.58, "tensor": [[2.98, 0.59, 0], [0.56, 3.22, 0], [0, 0, 4.53]]}, {"site": "Y2", "mean": 3.97, "tensor": [[4.34, -1.12, 0], [-1.23, 4.28, 0], [0, 0, 3.28]]}, {"site": "Se1", "mean": -2.46, "tensor": [[-1.62, 0, 0], [0, -3.53, -0.08], [0, -0.11, -2.24]]}, {"site": "Se2", "mean": -2.54, "tensor": [[-2.85, 0.23, 0.81], [0.23, -1.98, 0.17], [0.79, 0.21, -2.78]]}], "infrared_active_frequencies_cm-1": [72, 76, 92, 94, 115, 122, 132, 133, 140, 141, 151, 156, 161, 162, 177, 179, 180, 192, 196, 207, 219], "permittivity_that_each_adds": [0.01, 0.03, 0.19, 0.01, 0.38, 0.25, 0.45, 0.03, 0.01, 0.34, 1.47, 1.65, 1.53, 0.63, 0.35, 0.22, 0.14, 0.09, 0.37, 0.19, 0.07], "other_optical_frequencies_cm-1": [44, 65, 75, 81, 94, 96, 96, 98, 101, 104, 114, 117, 119, 133, 136, 137, 140, 142, 143, 149, 157, 159, 160, 163, 169, 174, 178, 179, 180, 189, 190, 195, 207, 224, 232, 232], "highest_polar_longitudinal_frequency_cm-1": 250}, "ground_state": {"method": "r²SCAN+rVV10", "program": "dft", "energy_above_hull_meV_per_atom": 0, "magnetic_order": "none"}, "notes_on_the_results": {"notes": ["Of the 8.42 that the ions add to the mean permittivity, 1.65 comes from the vibration at 156 cm⁻¹ (kinetic energy 64% Y and 36% Se), 1.53 from that at 161 cm⁻¹ (61% Se and 39% Y) and 1.47 from that at 151 cm⁻¹ (68% Se and 32% Y). The lowest vibration that adds 0.1 or more is at 92 cm⁻¹ (54% Y and 46% Se), and adds 0.19. The polar vibrations' mean frequency, weighted by what each adds and taken over inverse squares, is 151 cm⁻¹.", "The lowest optical vibration's kinetic energy is 52% Y and 48% Se, and the highest one's 59% Y and 41% Se.", "The structure's symmetry forbids piezoelectricity."]}, "run_times": {"this_property": ["r²SCAN+rVV10 finite-difference Γ-point phonons with their ground state (20 atoms, 32 k-points): 3.2 min on 16 vCPUs (AMD EPYC).", "r²SCAN DFPT permittivity and Born charges with their ground state (20 atoms, 32 k-points, further k-points of its own for the field's response): 87 s on 16 vCPUs (AMD EPYC).", "Together these used 75 vCPU-minutes."]}}